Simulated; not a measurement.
{"formula": "ScRhCuAu", "space_group": "Pmmm", "property": "relaxed structure and formation energy", "method": {"name": "r²SCAN", "program": "our DFT code", "known_error": "On alloys and other crystals with few anions or none in our tests, it missed measured formation enthalpies by 0.05 eV per atom and volumes by 1.5% on average. Its competing phases and elements may have used one too. Put on one zero, their energies agreed within 0.13 meV per atom in nine of ten, but about one magnetic run in fifty ended in another state."}, "notes": ["A learned potential took the relaxation's first steps, and DFT finished it. No distortion of lower symmetry was looked for, except any that an order of spins or orbitals brings, so the crystal may be unstable against one.", "The values with spin–orbit coupling rest on a further run, with no atom moved. All the others leave it out. In our tests on six compounds, our DFT code and VASP differed by 0.01 eV per atom on average in the coupling's effect on the formation energy.", "The hull is built from a list of measured and predicted phases of these elements, in the same method. Most of those were relaxed by a learned potential and then loosely by DFT, which in a few left the potential's cell as it was.", "In our tests the cohesive energies of 22 transition metals missed by 0.4 eV per atom on average, and a compound carries its elements' errors in proportion.", "The states at the Fermi level are averaged over about 0.1 eV.", "Our list of phases has no other structure of this formula, so none was compared."], "structure": {"cell": {"a": 3.742, "b": 3.855, "c": 4.219}, "sites": [["Sc", "1a", 0, 0, 0], ["Rh", "1f", 0.5, 0.5, 0], ["Cu", "1g", 0, 0.5, 0.5], ["Au", "1d", 0.5, 0, 0.5]], "relaxed_in": "r²SCAN", "before_relaxation": {"source": "a calculated one from the Alexandria database", "space_group": "Pmmm", "cell": {"a": 3.798, "b": 3.881, "c": 4.268}, "sites": [["Sc", "1a", 0, 0, 0], ["Rh", "1f", 0.5, 0.5, 0], ["Cu", "1g", 0, 0.5, 0.5], ["Au", "1d", 0.5, 0, 0.5]]}}, "values": {"formation_energy_eV_per_atom": -0.645, "energy_above_hull_meV_per_atom": 0, "cohesive_energy_eV_per_atom": 4.84, "band_gap_eV": 0.0, "states_at_fermi_level_per_eV_per_atom": 0.12, "unenhanced_sommerfeld_coefficient_mJ_per_K2_per_mol_of_atoms": 0.29, "density_g_per_cm3": 11.14, "volume_Å3_per_atom": 15.22, "magnetic_order": "none", "formation_energy_with_spin_orbit_eV_per_atom": -0.661, "band_gap_with_spin_orbit_eV": 0.0, "states_at_fermi_level_with_spin_orbit_per_eV_per_atom": 0.13, "dimensions_of_bonding": 3, "is_polar": false, "nearest_neighbours_Å": {"Cu–Au": 2.69, "Sc–Rh": 2.69}, "neighbours": {"Sc": "4 Rh at 2.69 Å, 4 Au at 2.82 Å and 4 Cu at 2.86 Å [cuboctahedron]", "Rh": "4 Sc at 2.69 Å, 4 Cu at 2.82 Å and 4 Au at 2.86 Å [cuboctahedron]", "Cu": "4 Au at 2.69 Å, 4 Rh at 2.82 Å and 4 Sc at 2.86 Å [cuboctahedron]", "Au": "4 Cu at 2.69 Å, 4 Sc at 2.82 Å and 4 Rh at 2.86 Å [cuboctahedron]"}, "shortest_distances_of_other_pairs_Å": {"Sc–Sc": 3.74, "Rh–Rh": 3.74, "Cu–Cu": 3.74, "Au–Au": 3.74}, "lowest_mixture_of_other_formulas": [{"formula": "ScRhAu2", "space_group": "P4/mmm", "share_of_atoms": 0.333, "formation_energy_eV_per_atom": -0.724, "structure_is_from": "OQMD"}, {"formula": "Sc3Rh4Cu", "space_group": "R-3m", "share_of_atoms": 0.333, "formation_energy_eV_per_atom": -0.841, "structure_is_from": "Alexandria"}, {"formula": "Cu", "share_of_atoms": 0.208}, {"formula": "ScAu2", "space_group": "I4/mmm", "share_of_atoms": 0.125, "formation_energy_eV_per_atom": -0.874, "structure_is_from": "the Materials Project"}], "energy_above_that_mixture_meV_per_atom": -14}, "notes_on_the_results": {"notes": ["The formation energy is relative to hcp Sc (ferromagnetic in r²SCAN, unlike the real metal; the moments lower it by about 40 meV per atom), fcc Rh, fcc Cu and fcc Au.", "No lower state came from starting with parallel spins.", "Its electrons could fill whole bands, but these overlap the next by at least 1.58 eV."]}, "run_times": {"relaxation_and_ground_state": ["The learned potential PET-MAD, first guess at the structure, which DFT may not use (4 atoms): 15 s on 4 vCPUs (AMD EPYC).", "Our DFT code, r²SCAN single point, 4 runs (4 atoms): from 7 s (504 k-points, light settings) to 11 s (504 k-points, spin-polarised, light settings) on 4 vCPUs (AMD EPYC), summing to 37 s.", "Our DFT code, r²SCAN relaxation (4 atoms, 588 k-points, 5 steps): 17 s on 4 vCPUs (AMD EPYC).", "Our DFT code, r²SCAN relaxation (4 atoms, 3,432 k-points, 5 steps): 18 s on 16 vCPUs (AMD EPYC).", "Our DFT code, r²SCAN single point with band energies (4 atoms, 720 k-points, bands at 530 k-points): 19 s on 4 vCPUs (AMD EPYC).", "Our DFT code, r²SCAN single point with density of states (4 atoms, 2,662 k-points): 26 s on 4 vCPUs (AMD EPYC).", "Our DFT code, r²SCAN+SOC single point with density of states (4 atoms, 2,662 k-points): 28 s on 16 vCPUs (AMD EPYC).", "Together these used 20 vCPU-minutes."]}}